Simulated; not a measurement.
{"formula": "Sc12ZrIn3", "space_group": "P4/mmm", "property": "orbital make-up of the electronic states", "method": {"name": "r²SCAN, with Löwdin's projections of the states", "program": "our DFT code", "known_error": "In our tests on 61 crystals, our DFT code and VASP agreed within 0.05 eV on a centre and 1 point on a share nine times in ten, but another choice of orbitals often changes a share by 10 to 60% of itself, and typically moves a centre by 0.1 eV, or by 0.3 for an early metal's d and 0.7 for a metal's p."}, "notes": ["Our DFT code projects the states on free atoms' orbitals, made orthogonal by Löwdin's method, and our own script averages over energy, so counts and shares are approximate.", "The remaining notes are on the crystal's structure and ground state.", "r²SCAN can give a metal moments that are too large, or that the real one lacks, and can choose the wrong order."], "caution": "The crystal's structure or ground state is in some doubt; see the notes after the results.", "values": {"filled_shells": null, "shares_at_the_fermi_level_percent": null}, "structure": {"cell": {"a": 4.547, "c": 18.169}, "sites": [["Sc", "1a", 0, 0, 0], ["Sc", "1b", 0, 0, 0.5], ["Sc", "2g", 0, 0, 0.2547], ["Sc", "4i", 0, 0.5, 0.1258], ["Sc", "4i", 0, 0.5, 0.3758], ["Zr", "1c", 0.5, 0.5, 0], ["In", "1d", 0.5, 0.5, 0.5], ["In", "2h", 0.5, 0.5, 0.2519]], "relaxed_in": "r²SCAN", "starting_structure": "a calculated one from the Alexandria database"}, "ground_state": {"method": "r²SCAN", "program": "our DFT code", "energy_above_hull_meV_per_atom": 36, "magnetic_order": "ferromagnetic", "kind_of_order_is_decided_in_this_method": false}, "notes_on_the_results": {"notes": ["A run for this analysis departs from the ground state's: a moment differs by 0.18 μB. So one of the two isn't converged, or they are in different states. For that reason its figures, which follow, don't count as the crystal's values. Filled states per atom, of the shells that this analysis covers, with their centre, and in brackets their mean energies around the 10% and the 90% mark: Sc 3d, 1.8 electrons at −0.99 eV (−2.80 to −0.20); Zr 4d, 3.4 electrons at −0.86 eV (−2.01 to −0.21); In 5s, 1.3 electrons at −5.84 eV (−6.76 to −3.48); In 5p, 2.9 electrons at −1.90 eV (−3.57 to −0.71). Energies are from the Fermi level, and states are counted down to −17 eV. A shell may have gaps between its marks, and a little weight in a distant band can pull either one far out. The d shell of Sc is wide enough to take in part of its neighbours' states, so its count can be too high.", "A run for this analysis departs from the ground state's: a moment differs by 0.18 μB. So one of the two isn't converged, or they are in different states. For that reason its figures, which follow, don't count as the crystal's values. States at the Fermi level, per eV and per atom of each element: Sc 3d 0.687, Zr 4d 1.032, In 5s 0.007 and In 5p 0.203. So the states there are 74% Sc 3d, 9% Zr 4d, 5% In 5p and 11% in other orbitals. The d shell of Sc is wide enough to take in part of its neighbours' states, so its share can be too high. All the states, of both spins, per eV and atom: 0.695 at the Fermi level. Below it they average 1.073 over 0.3 eV and 1.085 over 1.5 eV, and above it 0.830 and 1.226. Within 1.5 eV of the Fermi level, and averaged over about 0.1 eV, that density is highest (1.62) at +0.90 eV. It is lowest (0.70) at the Fermi level.", "The remaining notes are on the crystal's structure and ground state.", "The magnetic order is undecided, since the lowest states are too close to rank with confidence."]}, "run_times": {"this_property": ["Our DFT code, r²SCAN single point with density of states (32 atoms, 6×6×6 k-mesh, 11×11×11 k-mesh for the density of states, spin-polarised): 15 min on 16 vCPUs (AMD EPYC).", "Our DFT code, r²SCAN single point with density of states (32 atoms, 9×9×9 k-mesh, 11×11×11 k-mesh for the density of states, spin-polarised): 33 min on 32 vCPUs (AMD EPYC).", "Together these used 22 vCPU-hours."]}}